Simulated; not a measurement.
{"formula": "NbNiPt6", "space_group": "Fmmm", "property": "orbital make-up of the electronic states", "method": {"name": "r²SCAN, with Löwdin's projections of the states", "program": "our DFT code", "known_error": "In our tests on 61 crystals, our DFT code and VASP agreed within 0.05 eV on a centre and 1 point on a share nine times in ten, but another choice of orbitals often changes a share by 10 to 60% of itself, and typically moves a centre by 0.1 eV, or by 0.3 for an early metal's d and 0.7 for a metal's p."}, "notes": ["Our DFT code projects the states on free atoms' orbitals, made orthogonal by Löwdin's method, and our own script averages over energy, so counts and shares are approximate.", "A shell's centre is the mean energy of the middle 80% of its filled states, over all its element's atoms, and its marks are the means around their 10% and 90% points. Its count includes its share of the bonds, so a formally empty shell has one too.", "Energies are from the Fermi level, and states are counted down to −12 eV, or −17 for Nb 4d. A shell may have gaps between its marks, so its centre is a mean and needn't be a level. Weight in a distant band can pull a mark far out, and the centre too.", "Densities of states are of both spins, and are converged to about 5%, except beside narrow peaks and in dips. Those at the Fermi level are averaged over about 0.1 eV, so beside a steep edge they take in its tail.", "The rest of the states lies in shells that aren't named, such as most elements' outer s, or in no orbital, as between the atoms. Most metals' empty p shells aren't projected on, so their neighbours' counts and shares take in part of that weight.", "These states are calculated without spin–orbit coupling, which would split Pt 5d.", "The remaining notes are on the crystal's structure and ground state.", "r²SCAN can give a metal moments that are too large, or that the real one lacks, and can choose the wrong order."], "structure": {"cell": {"a": 5.519, "b": 7.815, "c": 11.125}, "sites": [["Nb", "4a", 0, 0, 0], ["Ni", "4b", 0, 0, 0.5], ["Pt", "8i", 0, 0, 0.2505], ["Pt", "16j", 0.25, 0.25, 0.1215]], "relaxed_in": "r²SCAN", "starting_structure": "a calculated one from the Alexandria database"}, "values": {"filled_shells": {"Nb 4d": {"electrons_per_atom": 4.0, "centre_eV": -3.59, "lower_mark_eV": -6.4, "upper_mark_eV": -0.8}, "Ni 3d": {"electrons_per_atom": 8.8, "centre_eV": -1.89, "lower_mark_eV": -3.9, "upper_mark_eV": -0.6}, "Pt 5d": {"electrons_per_atom": 8.9, "centre_eV": -3.59, "lower_mark_eV": -6.1, "upper_mark_eV": -0.9}}, "states_at_the_fermi_level_per_eV_per_atom": 0.72, "mean_states_per_eV_per_atom_in_ranges_from_the_fermi_level": {"−1.5 to 0 eV": 1.19, "−0.3 to 0 eV": 0.89, "0 to 0.3 eV": 0.7, "0 to 1.5 eV": 0.63}, "shares_at_the_fermi_level_percent": {"Pt 5d": 60, "Ni 3d": 22, "Nb 4d": 8, "the rest": 10}, "states_at_the_fermi_level_per_eV_per_atom_of_its_element": {"Nb 4d": 0.44, "Ni 3d": 1.29, "Pt 5d": 0.58}}, "ground_state": {"method": "r²SCAN", "program": "our DFT code", "energy_above_hull_meV_per_atom": 67, "magnetic_order": "antiferromagnetic"}, "notes_on_the_results": {"notes": ["Within 1.5 eV of the Fermi level the density of states, per eV and atom and averaged over about 0.1 eV, is highest (1.37) at −0.80 eV. Within 1.5 eV of the Fermi level it is lowest (0.49) at +1.00 eV."]}, "run_times": {"this_property": ["Our DFT code, r²SCAN single point with density of states (32 atoms, 6×6×6 k-mesh, 11×11×11 k-mesh for the density of states, spin-polarised): 7.7 min on 16 vCPUs (AMD EPYC)."]}}